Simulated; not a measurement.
{"title": "Selective deposition: the packing of a layer of SiPh(OMe)₃ [trimethoxy(phenyl)silane] on bare Cu(111)", "series": [{"series": "Selective deposition: a layer of SiPh(OMe)₃ [trimethoxy(phenyl)silane] on each surface", "what_changes": "the surface"}, {"series": "Selective deposition: a layer of each inhibitor on bare Cu(111)", "what_changes": "the inhibitor"}], "layer": "a layer of SiC₉H₁₃O₃ from SiPh(OMe)₃, held by C–Cu and O–Cu bonds", "equation": "SiPh(OMe)₃ → SiC₉H₁₃O₃* + ½ H₂", "notation": "A star marks what is bound to the surface.", "method": {"slab": "The slab was cut from the bulk crystal, with 4 atomic layers. The lowest 2 are held at the bulk's places. Its pattern was then repeated in a wider cell. For this record DFT relaxed all but the 54 held atoms of the slab's 108 (Cu₁₀₈), in a periodic cell of 13.08 by 13.08 Å at 120° (1.48 nm²) that is 27.5 Å high.", "dft": "Plane-wave PAW DFT, with a cutoff of 540 eV (around which the plane waves fade out), a 2×2 mesh of k-points shifted from Γ by 0.5 and 0.5 of a step, Gaussian smearing of 0.2 eV and a dipole correction. Each gas is one molecule in a box, at the same cutoff. Structures were converged on r²SCAN+rVV10's own forces, nearly always to 0.04 eV/Å, and to 0.1 unless a doubt says otherwise, by our optimiser, in which a learned potential only chooses the next point. Each energy is then a single point with a search for lower electronic states, magnetic ones included. The values in optB88-vdW, rev-vdW-DF2 and RPBE are such single points on r²SCAN+rVV10's structures, and not those methods' own minima or saddles. RPBE has no dispersion term, so can put a state that dispersion binds, as it does a large adsorbed molecule, far too high.", "form": "Its form is the product of a first reaction on the clean face: scission of one of its C–H bonds. Our rule on r²SCAN+rVV10's rates picked it as the likeliest to last, of the forms that were calculated. The hydrogen that it leaves on the face is taken to go as H₂, with no barrier calculated. The fragment may well go on to lose more, which this layer leaves out.", "search": "Molecules were added one at a time, from 405 starts in all, which the potential PET-MAD (PET-MAD-S 1.6, learned from r²SCAN without spin), with D3(BJ) added, relaxed and ranked. The molecules could change their sites, and evenly spaced starts were tried too. The best were also annealed from 450 K with a second learned potential. At each listed coverage DFT took a few steps from the best few of each search, and relaxed the lowest. A lower packing may exist."}, "known_errors": ["This method's transition states missed our check against measurements: r²SCAN+rVV10 put 18 of 19, mostly of small molecules on silicon and metals, lower against the gas than experiments do, and was off by 0.38 eV on average (76% of their mean size, or 3.7 decades in a rate at 250 °C), and rev-vdW-DF2 by 0.30 eV (59%). A second check judged r²SCAN+rVV10's mean errors by pass marks that we fixed beforehand. Its measurements are mostly of small molecules, and its desorptions mostly of weakly bound ones, near 200 K. The 55 free-energy barriers to desorption from metals were 22% off, mostly too high, which passes, but is no better than guessing one value for all (rev-vdW-DF2 was 30% off, mostly too low, and misses). Without Au and Ag r²SCAN+rVV10's error is 32%, which would miss. The 31 on bare oxides and graphite were 18% off, which passes (rev-vdW-DF2 was 29% off, and misses). The 20 prefactors of desorption were 1.5 decades off, mostly too high, which only just passes, but is no better than guessing one value for all. The 16 free-energy barriers to a first reaction on metals were 26% off, mostly too low, which misses (rev-vdW-DF2 was 26% off, mostly too low, and misses). The 14 free-energy barriers to a layer's decomposition on metals were 51% off, mostly too high, which misses, and is no better than guessing one value for all (rev-vdW-DF2 was 50% off, and misses). The worst was four times too high, in a perfect layer that left its fragments no free site, and 3 more layers gave no value. The 10 chances that a precursor reacts at a collision were 4.2 decades off, too high in 8, which misses, and is no better than guessing one value for all (rev-vdW-DF2 was 4.0 decades off, too high in 8, and misses). About half of those references are our estimates from the dose that saturates a face, whereas the calculation is for its best site. The 12 chances that H₂ or CH₄ reacts at a collision with a metal were 1.6 decades off, too high in 12, which passes (rev-vdW-DF2 was 1.0 decades off, too high in 10, and passes). The 43 full layers' densities were 27% off, which misses. On metals the outcome was right for 42 of 43 molecules that react on heating, and 18 of 27 that leave whole, which misses. Another 5 of its slowest cases hadn't ended. No rate was checked for a precursor of Mo, Ru or Hf, on a native oxide, or for any precursor on a layer.", "Of 30 random early layers that were searched again, twice as hard and from another seed, 28 (nine on conductors) were compared in r²SCAN+rVV10, as the other two had since been given another form. The full layer's count changed in 10 (36%), by one molecule in seven and by two in three, so its density is rough. At the same coverage the mean energy of adding moved by 0.05 eV on average (4% of its mean size), either way. The first molecule's moved by over 0.1 eV in five, and by 0.69 eV (32%) at most.", "Every molecule takes one form, that of the first on the clean face, and counts only if it lies about as close to the face as that. Later reactions, such as further bonds to the face or cross-links, are left out, as are the barriers to adding each molecule. The cell holds a whole number of molecules, so the density comes in steps of 0.67 per nm². A real layer has disorder and gaps that so small a cell can't show.", "Energies are electronic ones, extrapolated to no smearing, with no zero-point, thermal or entropy terms and no spin–orbit coupling. They hold for this slab and coverage, and the slab's size wasn't varied for this case.", "These are calculated steps on ideal slabs, and no forecast of whether or where a film grows, even where the methods agree. A rule that we built on such steps called 22 of 50 published cases of selective deposition rightly (44%), where always saying “no selectivity” gets 25."], "coverages": {"about": "An energy of adding is the equation's, for each molecule that was added since the row before, and is negative where that is favourable. Heights are those of each molecule's top atom above the clean face's four highest heavy atoms. The hidden share and the widest opening (a circle's diameter) are of the molecules' van der Waals spheres, seen from straight above. The spacing is the mean distance to the nearest molecule's foot. Charges are Bader's, for each molecule's largest fragment. All but the energies are r²SCAN+rVV10's.", "in_order": [{"molecules": 0, "per_nm2": 0.0, "dipole_e_Å": 0.01, "work_function_eV": 4.94}, {"molecules": 1, "per_nm2": 0.7, "energy_of_adding_eV": {"r²SCAN+rVV10": -0.49, "rev-vdW-DF2": 0.03, "optB88-vdW": -0.14, "RPBE": 2.21}, "bonds_to_the_face": {"C–Cu": {"for_each_molecule": 2.0, "mean_Å": 2.16}, "O–Cu": {"for_each_molecule": 1.0, "mean_Å": 2.16}}, "heights_Å": [6.4], "spacing_Å": 13.1, "hidden_share": 0.42, "widest_opening_Å": 6.0, "charge_e": -0.39, "dipole_e_Å": 1.0, "work_function_eV": 3.73}, {"molecules": 2, "per_nm2": 1.3, "bonds_to_the_face": {"C–Cu": {"for_each_molecule": 2.0, "mean_Å": 2.15}, "O–Cu": {"for_each_molecule": 1.0, "mean_Å": 2.16}}, "heights_Å": [6.1, 6.7], "spacing_Å": 6.6, "hidden_share": 0.81, "widest_opening_Å": 3.1, "charge_e": -0.44, "dipole_e_Å": 1.27, "work_function_eV": 3.41}, {"molecules": 3, "per_nm2": 2.0, "is": "the full layer", "bonds_to_the_face": {"C–Cu": {"for_each_molecule": 2.0, "mean_Å": 2.15}, "O–Cu": {"for_each_molecule": 0.7, "mean_Å": 2.14}}, "heights_Å": [5.8, 6.7, 6.9], "spacing_Å": 4.7, "hidden_share": 0.99, "widest_opening_Å": 0.5, "charge_e": -0.44, "dipole_e_Å": 1.46, "work_function_eV": 3.17}, {"molecules": 4, "per_nm2": 2.7, "is": "one more than the full layer", "bonds_to_the_face": {"C–Cu": {"for_each_molecule": 1.5, "mean_Å": 2.11}, "O–Cu": {"for_each_molecule": 0.2, "mean_Å": 2.22}}, "heights_Å": [7.9, 8.1, 8.3, 8.6], "spacing_Å": 5.3, "hidden_share": 1.0, "widest_opening_Å": 0.2, "charge_e": -0.4, "dipole_e_Å": 1.79, "work_function_eV": 2.77}]}, "full_layer": {"criterion": "By our own criterion the layer is full once further molecules would each gain over 0.5 eV less than the first, on average. That is the least limit that we use.", "molecules": 3, "per_nm2": 2.0, "count_by_each_method_among_the_listed_coverages": {"r²SCAN+rVV10": 3, "rev-vdW-DF2": 3, "optB88-vdW": 4, "RPBE": 4}}, "values": [{"quantity": "the energy of adding the first molecule", "eV": {"r²SCAN+rVV10": -0.49, "rev-vdW-DF2": 0.03, "optB88-vdW": -0.14, "RPBE": 2.21}, "agreement": "The slab's 3 methods with dispersion lie on both sides of zero, and span 0.52 eV, or 106% of r²SCAN+rVV10's value. RPBE, without dispersion, has the opposite sign to r²SCAN+rVV10."}, {"quantity": "the mean energy of adding a molecule, up to the full layer", "eV": {"r²SCAN+rVV10": -0.29, "rev-vdW-DF2": 0.09, "optB88-vdW": -0.18, "RPBE": 2.28}, "agreement": "The slab's 3 methods with dispersion disagree on the sign, and span 0.38 eV, or 131% of r²SCAN+rVV10's value. RPBE, without dispersion, has the opposite sign to r²SCAN+rVV10."}], "notes": ["On a 3×3 mesh of k-points, r²SCAN+rVV10 moves the first molecule's energy by -0.01 eV (3%).", "On a 3×3 mesh of k-points, r²SCAN+rVV10 moves the full layer's mean energy by -0.01 eV (5%)."], "structure": {"about": "The full layer as r²SCAN+rVV10 relaxed it, in Å, without the hydrogens on carbon. The vacuum lies along +z.", "cell_in_the_plane": [[13.08, 0.0], [-6.54, 11.33]], "molecules": ["Si -1.13 6.97 15.53; C 0.77 8.98 15.07; C 2.04 9.53 15.03; C 3.15 8.76 15.37; C 2.98 7.43 15.75; C 1.70 6.88 15.80; C 0.58 7.64 15.46; C -1.68 7.15 18.14; O -2.03 7.49 16.81; C -3.37 7.54 13.95; O -1.94 7.55 14.23; C -2.17 4.52 15.69; O -1.01 5.34 15.61", "Si 13.81 0.42 15.68; C 16.36 1.54 15.19; C 17.75 1.58 15.27; C 18.45 0.54 15.87; C 17.75 -0.55 16.38; C 16.37 -0.61 16.27; C 15.65 0.44 15.68; C 13.60 2.62 17.18; O 13.17 1.29 16.92; C 11.91 1.19 13.94; O 13.33 1.08 14.25; C 12.71 -1.62 17.07; O 13.18 -1.07 15.83", "Si 6.52 5.11 16.04; C 8.15 2.89 15.40; C 8.92 1.77 15.67; C 9.12 1.36 16.98; C 8.54 2.08 18.02; C 7.76 3.20 17.75; C 7.56 3.63 16.43; C 7.95 6.79 17.55; O 6.68 6.25 17.20; C 6.30 6.82 14.00; O 6.97 5.64 14.56; C 4.18 4.36 17.11; O 4.93 4.78 15.98"], "atoms_of_the_face_that_they_are_bonded_to": "Cu -1.48 2.46 12.21; Cu 0.79 1.23 12.18; Cu -3.68 8.75 12.21; Cu -3.65 6.31 12.19; Cu -1.39 7.52 12.17; Cu 11.57 0.03 12.19; Cu 5.08 6.29 12.21; Cu 7.15 7.51 12.21"}, "notes_on_the_results": {"doubts": ["By r²SCAN+rVV10 this form wouldn't be taken up in 100 s at 100 Pa and then stay for a second, between 100 and 300 °C, so the layer may not form.", "At 200 °C, with the inhibitor at 100 Pa and what it gives off at 0.1 Pa, this layer's free energy is about 1.2 eV a cell above that of the clean face, by r²SCAN+rVV10 and a lone molecule's thermal terms. So it would fill only with more of the inhibitor, or less of that gas."]}, "run_times": ["search for a layer's packing with the learned potential PET-MAD and D3(BJ), 5 runs (134 to 238 atoms): 596 to 2,264 s each on 32 vCPUs (AMD EPYC, Intel Xeon).", "r²SCAN+rVV10 relaxation, with the learned potential PET-MAD choosing the steps, 3 runs (108 to 160 atoms): 101 to 4,265 s each on 16 vCPUs (AMD EPYC, Intel Xeon).", "r²SCAN+rVV10 single point, with a search for lower electronic states, 7 runs (108 to 212 atoms): 742 to 3,544 s each on 16 vCPUs (AMD EPYC, Intel Xeon).", "anneals by molecular dynamics, and relaxations with a learned potential, and not DFT, 4 runs (134 to 212 atoms): 150 to 192 s each on one shared H100.", "r²SCAN+rVV10 start of a relaxation, with the learned potential PET-MAD choosing the steps, 20 runs (134 to 212 atoms): 212 to 1,539 s each on 16 vCPUs (AMD EPYC, Intel Xeon).", "r²SCAN+rVV10 relaxation of a molecule in the DFT code, with the learned potential PET-MAD choosing the steps (27 atoms): 47 s on 16 vCPUs (AMD EPYC).", "r²SCAN+rVV10 single point of a molecule in the DFT code, with a search for lower electronic states (27 atoms): 59 s on 16 vCPUs (Intel Xeon).", "r²SCAN+rVV10 relaxation of a molecule in the DFT code, with the learned potential PET-MAD choosing the steps (2 atoms): 11 s on 8 vCPUs (AMD EPYC).", "r²SCAN+rVV10 single point of a molecule in the DFT code, with a search for lower electronic states (2 atoms): 20 s on 8 vCPUs (AMD EPYC).", "search for a layer's weakest molecule with the learned potential PET-MAD and D3(BJ) (186 atoms): 137 s on 16 vCPUs (Intel Xeon).", "rev-vdW-DF2 single point, with a search for lower electronic states, 6 runs (108 to 212 atoms): 562 to 2,188 s each on 16 vCPUs (AMD EPYC, Intel Xeon).", "optB88-vdW single point, with a search for lower electronic states, 6 runs (108 to 212 atoms): 463 to 1,329 s each on 16 vCPUs (AMD EPYC, Intel Xeon).", "RPBE single point, with a search for lower electronic states, 6 runs (108 to 212 atoms): 474 to 1,192 s each on 16 vCPUs (AMD EPYC, Intel Xeon).", "rev-vdW-DF2 single point of a molecule in the DFT code, with a search for lower electronic states (27 atoms): 32 s on 16 vCPUs (Intel Xeon).", "optB88-vdW single point of a molecule in the DFT code, with a search for lower electronic states (27 atoms): 37 s on 16 vCPUs (AMD EPYC).", "RPBE single point of a molecule in the DFT code, with a search for lower electronic states (27 atoms): 37 s on 16 vCPUs (Intel Xeon).", "rev-vdW-DF2 single point of a molecule in the DFT code, with a search for lower electronic states (2 atoms): 18 s on 8 vCPUs (AMD EPYC).", "optB88-vdW single point of a molecule in the DFT code, with a search for lower electronic states (2 atoms): 16 s on 8 vCPUs (AMD EPYC).", "RPBE single point of a molecule in the DFT code, with a search for lower electronic states (2 atoms): 9 s on 8 vCPUs (AMD EPYC).", "r²SCAN+rVV10 single point, with a search for lower electronic states, 3 runs (108 to 186 atoms): 913 to 2,655 s each on 32 vCPUs (AMD EPYC, Intel Xeon)."]}